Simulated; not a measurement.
{"formula": "Cs2CrO4", "space_group": "Pnma", "property": "a structure, formation energy and energy above competing phases from up to four learned potentials", "method": {"name": "a look by learned potentials, starting from the crystal as relaxed in r²SCAN", "program": "UPET 0.3.1; MACE 0.3.16; ASE 3.30", "run_in": "the learned potential PET-OMATPES", "as_run": ["Learned potentials relaxed the crystal again, with its symmetry kept, so the structure and all values here come from their relaxations and not from DFT's. They give no moments and no gap. This is PET-OMATPES's structure."], "in_general": "Up to four learned potentials, and not DFT, relax the crystal, its elements and its likeliest competing phases: PET-MAD 1.6 and PET-OMATPES, which learned r²SCAN, and PET-OMat and MACE-MPA-0, which learned PBE. The first that suits it gives the values. None has dispersion or tells magnetic orders apart. For nine in ten dense, nonmagnetic crystals, volume was within 1% of r²SCAN's, and energy above competing phases within 25 meV per atom. ASE relaxes each structure, and our own scripts compare their energies. A gas is taken as a solid, with a fixed correction to r²SCAN's gas in the potentials that learned that functional.", "caveats": ["In our tests against r²SCAN, PET-OMATPES's formation energies were typically 0.2 eV too low for each Cr (with a scatter of 0.15)."]}, "notes": ["potential | learned from | space group | volume (Å³ per atom) | formation energy (eV per atom) | height above the lowest mixture (meV per atom) | height above the formula's lowest other listed structure (meV per atom)", "In our tests against r²SCAN, PET-OMATPES's formation energies were typically 0.2 eV too low for each Cr (with a scatter of 0.15).", "Fixed settings of the potentials' relaxations of a crystal and its competing phases, unless a run says otherwise: BFGS moves the atoms and the cell together, in steps of up to 0.15 Å, until the forces are under 0.003 eV/Å or ten energies in a row lie within 0.04 meV per atom. It stops after 300 steps, or fewer in a cell of over 20 atoms, and has then settled only if its energy moved by under 2 meV per atom in the last fifth of those steps."], "caution": "Some of these results are doubtful; see the notes after them.", "structure": {"cell": {"a": 8.452, "b": 6.295, "c": 11.216}, "sites": [["Cs", "4c", 0.0153, 0.25, 0.1949], ["Cs", "4c", 0.3315, 0.25, 0.9101], ["Cr", "4c", 0.2647, 0.25, 0.5799], ["O", "4c", 0.208, 0.25, 0.4393], ["O", "4c", 0.4583, 0.25, 0.5876], ["O", "8d", 0.1948, 0.0361, 0.6455]], "relaxed_in": "r²SCAN", "starting_structure": "a measured one from the Crystallography Open Database"}, "values": {"volume_in_a_learned_potential_at_its_own_relaxed_structure_in_Å³_per_atom": 21.27, "formation_energy_in_a_learned_potential_at_its_own_relaxed_structures_in_eV_per_atom": -2.172, "energy_above_competing_phases_in_a_learned_potential_at_its_own_relaxed_structures_in_meV_per_atom": -194}, "notes_on_the_results": {"notes": ["Learned potentials relaxed the crystal again, with its symmetry kept, so the structure and all values here come from their relaxations and not from DFT's. They give no moments and no gap. This is PET-OMATPES's structure.", "Relaxed Cs₂CrO₄: space group Pnma, 28 atoms in the primitive cell, 21.27 Å³ per atom, 4.26 g/cm³", "{\"group\": \"Pnma\", \"cell\": {\"a\": 8.422, \"b\": 6.303, \"c\": 11.218}, \"sites\": [[\"Cs\", \"4c\", 0.0164, 0.25, 0.1953], [\"Cs\", \"4c\", 0.3295, 0.25, 0.9073], [\"Cr\", \"4c\", 0.2627, 0.25, 0.5794], [\"O\", \"4c\", 0.2059, 0.25, 0.4383], [\"O\", \"4c\", 0.4579, 0.25, 0.588], [\"O\", \"8d\", 0.1919, 0.0357, 0.6453]]}", "Neighbours: Cs1 has 9 O at 3.01 to 3.38 Å. Cs2 has 11 O at 3.13 to 3.74 Å and 4 Cr (1 at 3.65, 1 at 3.72 and 2 at 3.78 Å) [2 more O at 4.46 Å]. Cr has 4 O at 1.65 Å [CrO₄ tetrahedron]. O1 has 1 Cr at 1.65 Å and 5 Cs (4 at 3.01 to 3.18 and 1 at 3.61 Å). O2 has 1 Cr at 1.65 Å and 5 Cs at 3.13 to 3.74 Å. O3 has 1 Cr at 1.65 Å and 5 Cs at 3.09 to 3.44 Å.", "PET-OMATPES | r²SCAN | Pnma | 21.27 | −2.172 | −194 | −37", "PET-OMat | PBE | Pnma | 22.56 | not given | not given | −20", "MACE-MPA-0 | PBE | Pnma | 22.74 | not given | not given | −24", "Each potential's energies are on its own scale. It relaxed the elements too, and the listed phases that were likeliest to compete: 8 compounds of other formulas and one other structure of this formula. In PET-OMATPES the energy above these competing phases is −194 meV per atom, which is the height above the mixture.", "PET-MAD is left out, since it learned from calculations without spin. PET-OMat and MACE-MPA-0 learned the oxides and fluorides of Cr with a Hubbard U and the metal without, so those energies can't be compared. Given the above, the following numbers count as no result, and can be far off. PET-MAD gave a volume of 21.13 Å³ per atom, a formation energy of −2.213 eV per atom, a height of −239 meV per atom above the lowest mixture and a height of −38 meV per atom above the formula's lowest other listed structure. PET-OMat gave a formation energy of −1.412 eV per atom and a height of −166 meV per atom above the lowest mixture. MACE-MPA-0 gave a formation energy of −1.342 eV per atom and a height of −161 meV per atom above the lowest mixture.", "In PET-OMATPES, the lowest mixture is 49% Cs₃CrO₄ (structure by analogy, space group Pnma), 45% Cs₂Cr₂O₇ (structure by analogy, space group C2/c) and 6% CsO₂ (from our own calculations, space group C2/c, relaxed from P-1), by atoms. In PET-OMat and MACE-MPA-0, it is 49% Cs₃CrO₄ (structure by analogy, space group Pnma), 45% Cs₂Cr₂O₇ (structure by analogy, space group C2/c) and 6% CsO₂ (from the Materials Project, space group I4/mmm), by atoms. In PET-MAD, it is 49% Cs₃CrO₄ (structure by analogy, space group Pnma), 45% Cs₂Cr₂O₇ (structure by analogy, space group C2/c) and 6% CsO₂ (from the Materials Project, space group Cmmm), by atoms. In each potential, the formula's lowest other listed structure is Cs₂CrO₄ (structure by analogy, space group Cmcm).", "Relaxing the crystal took 22 steps in PET-OMATPES (from PET-OMat's result), 21 steps in PET-OMat and 30 steps in MACE-MPA-0."]}, "run_times": {"this_calculation": ["The learned potentials MACE-MPA-0, PET-MAD, PET-OMat and PET-OMATPES, relaxation in each, 15 runs: from 17 s (4 atoms) to 89 s (22 atoms) on 4 vCPUs, summing to 12 min."]}}